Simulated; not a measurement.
{"formula": "Yb(O2)F2", "space_group": "C2/m", "property": "relaxed structure and formation energy", "method": {"name": "r²SCAN+rVV10", "program": "our DFT code", "known_error": "On layered crystals in our tests, it missed measured formation enthalpies by 0.08 eV per atom and volumes by 1.9% on average; but in 131 F-rich crystals, r²SCAN+rVV10, mostly without a U, made every volume smaller than the measured one, by 6% on average. Its competing phases and elements may have used any of our builds. Put on one zero, their energies agreed within 0.13 meV per atom in nine of ten, but about one magnetic run in fifty ended in another state."}, "notes": ["The values with spin–orbit coupling rest on a further run, with no atom moved and the spins started along c. All the others leave it out. In our tests on six compounds, our DFT code and VASP differed by 0.01 eV per atom on average in the coupling's effect on the formation energy.", "The hull is built from a list of measured and predicted phases of these elements, in the same method. Most of those were relaxed by a learned potential and then loosely by DFT, which in a few left the potential's cell as it was.", "The formation energy is relative to fcc Yb, O₂ molecules and F₂ molecules.", "Our list of phases has no other structure of this formula, so none was compared.", "r²SCAN binds trivalent Yb too weakly, by about 0.6 eV for each Yb atom beyond its usual error, and divalent YbCl₂ by 0.4, in our tests against measurement. It also puts Yb's filled 4f levels too high, which narrows the gap of a compound of divalent Yb or closes it.", "Its gap is called direct or indirect in the zone of the magnetic cell, which is twice as large as the crystal's primitive cell and folds its bands.", "Beside the open 4f shell of trivalent Ce, Eu or Yb, the gap in r²SCAN+rVV10 usually opens at the 4f levels, and was 4 to 8 times too narrow in our tests on five oxides.", "r²SCAN+rVV10 can choose the wrong magnetic order, or give one to a crystal that really has none."], "caution": "Some of these results are doubtful; see the notes after them.", "values": {"formation_energy_eV_per_atom": -2.698, "energy_above_hull_meV_per_atom": 175, "cohesive_energy_eV_per_atom": 4.64, "band_gap_eV": 0.24, "gap_is_direct": false, "least_direct_gap_eV": 0.6, "density_g_per_cm3": 6.55, "volume_Å3_per_atom": 12.32, "magnetic_order": "antiferromagnetic", "kind_of_order_is_decided_in_this_method": false, "net_moment_μB_per_formula_unit": 0.0, "formation_energy_with_spin_orbit_eV_per_atom": -2.712, "band_gap_with_spin_orbit_eV": 0.22, "dimensions_of_bonding": 3, "is_polar": false, "nearest_neighbours_Å": {"O–O": 1.3, "Yb–F": 2.26}, "neighbours": {"Yb": "6 F (2 at 2.26 and 4 at 2.30 Å) and 2 O at 2.32 Å [YbF₆O₂ cube; 2 more O at 2.87 Å]", "O": "1 O at 1.30 Å and 1 Yb at 2.32 Å", "F": "3 Yb (1 at 2.26 and 2 at 2.30 Å)"}, "shortest_distances_of_other_pairs_Å": {"Yb–Yb": 3.8}, "lowest_mixture_of_other_formulas": [{"formula": "Yb3O2F5", "space_group": "Pnma", "share_of_atoms": 0.5, "formation_energy_eV_per_atom": -4.026, "structure_is_by_analogy": true}, {"formula": "O2", "space_group": "C2/m", "share_of_atoms": 0.3, "formation_energy_eV_per_atom": -0.068, "structure_is_from": "the Materials Project"}, {"formula": "YbF3", "space_group": "Pnma", "share_of_atoms": 0.2, "formation_energy_eV_per_atom": -4.193, "structure_is_from": "the Materials Project"}], "energy_above_that_mixture_meV_per_atom": 175}, "structure": {"cell": {"a": 6.53, "b": 3.879, "c": 7.106, "beta": 136.81}, "sites": [["Yb", "2a", 0, 0, 0], ["O", "4i", 0.3828, 0, 0.476], ["F", "4i", 0.2393, 0, 0.8804]], "relaxed_in": "r²SCAN+rVV10", "before_relaxation": {"source": "a calculated one from the Alexandria database", "space_group": "C2/m", "cell": {"a": 6.15, "b": 3.55, "c": 7.81, "beta": 110.63}, "sites": [["Yb", "2a", 0, 0, 0], ["O", "4i", 0.4683, 0, 0.5666], ["F", "4i", 0.2771, 0, 0.8738]]}}, "notes_on_the_results": {"notes": ["DFT reaches this structure both by itself and after a learned potential has taken the relaxation's first steps. No distortion of lower symmetry was looked for, except any that an order of spins or orbitals brings, so the crystal may be unstable against one.", "The crystal's relaxation moved far from the starting structure.", "Through its 2 O and 6 F, Yb shares edges with 6 Yb.", "The crystal's strongest bonds, judged by their lengths, formed layers before its relaxation, and now form a three-dimensional network. A bond that joins them, Yb–O, has shortened from 4.35 to 2.32 Å.", "The magnetic order is undecided, since the states that were compared may fill their orbitals differently."]}, "run_times": {"relaxation_and_ground_state": ["The learned potential PET-MAD, first guess at the structure, which DFT may not use (5 atoms): 10 s on 4 vCPUs (Intel Xeon).", "Our DFT code, r²SCAN+rVV10 single point, 17 runs: from 7 s (5 atoms, 200 k-points, spin-polarised, light settings) to 29 s (5 atoms, 594 k-points, spin-polarised) on 4 vCPUs (Intel Xeon), summing to 4.0 min.", "Our DFT code, r²SCAN+rVV10 single point, 12 runs (spin-polarised): from 4 s to 14 s (both of those: 10 atoms, 120 k-points, light settings) on 16 vCPUs, summing to 98 s.", "Our DFT code, r²SCAN+rVV10 relaxation, 4 runs (spin-polarised): from 7 s (5 atoms, 300 k-points, 2 steps) to 18 s (5 atoms, 192 k-points, 17 steps) on 16 vCPUs, summing to 45 s.", "Our DFT code, r²SCAN+rVV10 relaxation (5 atoms, 144 k-points, spin-polarised, 2 steps): 12 s on 4 vCPUs (Intel Xeon).", "Our DFT code, r²SCAN+rVV10 single point with band energies, 2 runs (10 atoms, 300 k-points, spin-polarised): 7 s (bands at 29 k-points) and 12 s (bands at 274 k-points) on 16 vCPUs (AMD EPYC).", "Our DFT code, r²SCAN+rVV10 single point with band energies (10 atoms, 96 k-points, bands at 13 k-points, spin-polarised): 15 s on 4 vCPUs (Intel Xeon).", "Our DFT code, r²SCAN+rVV10+SOC single point with band energies (10 atoms, 96 k-points, bands at 13 k-points): 8 s on 16 vCPUs (AMD EPYC).", "Together these used 64 vCPU-minutes."]}}